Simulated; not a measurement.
{"formula": "Cs2Sc2NpTe6", "space_group": "C2/m", "property": "effective masses", "method": {"name": "r²SCAN+rVV10 without spin–orbit coupling or phonons, as the bare bands' conductivity masses, averaged over each edge's carriers at 300 K", "program": "The DFT code and BoltzTraP2 26.3.1", "known_error": "We have no test on magnets or on bands as narrow as its electrons', whose masses depend strongly on the functional, and whose real carriers often hop as small polarons."}, "notes": ["A carrier's mass is the harmonic mean over directions.", "The distance to the next band is the least at one k-point, among the states within 0.1 eV of the edge.", "The masses are averaged over magnetic domains.", "The moments are held in their order, which a real crystal may have lost at 300 K. Another order, even of nearly the same energy, can halve or double a heavy mass.", "Values are capped at 50 mₑ. A heavier mass is only rough, and the interpolation's noise can make it far too light.", "In reality an actinide's 5f bands are much changed by spin–orbit coupling and by correlation, which are left out, so the figures for any edge that is made of them are only a rough guide.", "The remaining notes are on the crystal's structure and ground state.", "A partly filled 5f shell has several states in r²SCAN, and a calculation can end in one that is up to 0.1 eV per atom above the lowest, with another gap and another ranking of the magnetic orders.", "The ground state's moments on neptunium are the spins alone, without the orbital moments that spin–orbit coupling brings. The real moments on neptunium, and their order, may be quite different, or they may vanish.", "With moments on an open 5f shell, the gap in r²SCAN+rVV10 was typically one to two thirds of HSE06's in our tests, both without spin–orbit coupling, which may narrow them.", "With spin–orbit coupling a gap in r²SCAN+rVV10 is usually too narrow, so it needn't be nearer the real one than the gap without.", "r²SCAN+rVV10 can choose the wrong magnetic order, or give one to a crystal that really has none."], "caution": "The crystal's structure or ground state is in some doubt; see the notes after the results.", "structure": {"cell": {"a": 7.393, "b": 12.86, "c": 9.371, "beta": 104.96}, "sites": [["Cs", "4g", 0, 0.1638, 0], ["Sc", "4h", 0, 0.3324, 0.5], ["Np", "2c", 0, 0, 0.5], ["Te", "4i", 0.2857, 0, 0.3153], ["Te", "8j", 0.2334, 0.1703, 0.6849]], "relaxed_in": "r²SCAN+rVV10", "starting_structure": "a calculated one from the Alexandria database"}, "values": {"electron_mass_mₑ": 3.9, "electron_masses_by_direction_mₑ": {"along a": 2.3, "along b": 3.0, "normal to the ab plane": "over 50"}, "electron_density_of_states_mass_mₑ": 4.9, "effective_density_of_conduction_states_at_300_K_per_cm3": 2.8e+20, "distance_to_the_next_conduction_band_of_its_spin_eV": 0.01, "hole_mass_mₑ": 1.0, "hole_masses_by_direction_mₑ": {"along a": 0.6, "along b": 0.83, "normal to the ab plane": "over 50"}, "hole_density_of_states_mass_mₑ": 2.2, "effective_density_of_valence_states_at_300_K_per_cm3": 8.1e+19, "distance_to_the_next_valence_band_of_its_spin_eV": 0.0}, "ground_state": {"method": "r²SCAN+rVV10", "program": "dft", "energy_above_hull_meV_per_atom": 26, "magnetic_order": "antiferromagnetic"}, "notes_on_the_results": {"notes": ["Electrons: 2.32 mₑ along a, 2.95 along b and 190 normal to the ab plane, with a harmonic mean of 3.87. Their density-of-states mass, with all bands and valleys, is 4.95 mₑ. At the edge's own wavevector, the next band of its spin lies 0.08 eV higher. Among the states within 0.1 eV of the edge, that vertical distance falls to about 0.01 eV.", "Holes: 0.60 mₑ along a, 0.83 along b and 68 normal to the ab plane, with a harmonic mean of 1.04. Their density-of-states mass, with all bands and valleys, is 2.18 mₑ. At the edge's own wavevector, the next band of its spin lies 0.03 eV lower. Among the states within 0.1 eV of the edge, that vertical distance falls to zero.", "The magnetic cell is twice as large as the crystal's primitive cell. That folds the bands, so the next band can be the same one, brought from another wavevector.", "The remaining notes are on the crystal's structure and ground state.", "The ground state's band edges weren't searched for again with spin–orbit coupling, so its gap with that may be too wide."]}, "run_times": {"this_property": ["r²SCAN+rVV10 single point with band energies, 7 runs (22 atoms, 60 k-points, spin-polarised): from 19 min (bands at 37 k-points) to 55 min (bands at 320 k-points) on 32 vCPUs (Intel Xeon), summing to 3.9 h.", "BoltzTraP2, band interpolation and Boltzmann transport (22 atoms, 18 bands, 731 irreducible k-points): 40 s on 4 vCPUs (AMD EPYC).", "Together these used 125 vCPU-hours."]}}